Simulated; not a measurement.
{"formula": "Hf2Rh3In", "space_group": "P4/mmm", "property": "relaxed structure and formation energy", "method": {"name": "r²SCAN", "program": "dft", "known_error": "On alloys and other crystals with few anions or none in our tests, it missed measured formation enthalpies by 0.05 eV per atom and volumes by 1.5% on average. Its competing phases and elements may have used any of our builds. Put on one zero, their energies agreed within 0.13 meV per atom in nine of ten, but about one magnetic run in fifty ended in another state."}, "notes": ["A learned potential took the relaxation's first steps, and DFT finished it. No distortion of lower symmetry was looked for, except any that an order of spins or orbitals brings, so the crystal may be unstable against one.", "The values with spin–orbit coupling rest on a further run, with no atom moved. All the others leave it out.", "The hull is built from a list of measured and predicted phases of these elements, in the same method. Most of those were relaxed by a learned potential and then loosely by DFT, which in a few left the potential's cell as it was.", "In our tests the cohesive energies of 22 transition metals missed by 0.4 eV per atom on average, and a compound carries its elements' errors in proportion.", "The states at the Fermi level are averaged over about 0.1 eV.", "A label such as Rh1 counts that element's sites, in the structure's order.", "The formation energy is relative to hcp Hf, fcc Rh and tetragonal In.", "Our list of phases has no other structure of this formula, so none was compared."], "structure": {"cell": {"a": 3.319, "c": 9.299}, "sites": [["Hf", "2g", 0, 0, 0.1717], ["Rh", "1c", 0.5, 0.5, 0], ["Rh", "2h", 0.5, 0.5, 0.3268], ["In", "1b", 0, 0, 0.5]], "relaxed_in": "r²SCAN", "before_relaxation": {"source": "a calculated one from the Alexandria database", "space_group": "P4/mmm", "cell": {"a": 3.339, "c": 9.369}, "sites": [["Hf", "2g", 0, 0, 0.172], ["Rh", "1c", 0.5, 0.5, 0], ["Rh", "2h", 0.5, 0.5, 0.3254], ["In", "1b", 0, 0, 0.5]]}}, "values": {"formation_energy_eV_per_atom": -0.835, "energy_above_hull_meV_per_atom": 60, "cohesive_energy_eV_per_atom": 6.08, "band_gap_eV": 0.0, "states_at_fermi_level_per_eV_per_atom": 0.54, "unenhanced_sommerfeld_coefficient_mJ_per_K2_per_mol_of_atoms": 1.27, "density_g_per_cm3": 12.65, "volume_Å3_per_atom": 17.08, "magnetic_order": "none", "formation_energy_with_spin_orbit_eV_per_atom": -0.841, "band_gap_with_spin_orbit_eV": 0.0, "states_at_fermi_level_with_spin_orbit_per_eV_per_atom": 0.54, "dimensions_of_bonding": 3, "is_polar": false, "nearest_neighbours_Å": {"Hf–Rh": 2.75, "Rh–In": 2.85}, "neighbours": {"Hf": "8 Rh (4 at 2.75 and 4 at 2.84 Å), 1 In at 3.05 Å and 5 Hf (1 at 3.19 and 4 at 3.32 Å)", "Rh1": "8 Hf at 2.84 Å and 6 Rh (2 at 3.04 and 4 at 3.32 Å)", "Rh2": "4 Hf at 2.75 Å, 4 In at 2.85 Å and 2 Rh at 3.04 and 3.22 Å", "In": "8 Rh at 2.85 Å, 2 Hf at 3.05 Å and 4 In at 3.32 Å"}, "lowest_mixture_of_other_formulas": [{"formula": "Rh2HfIn", "space_group": "I4/mmm", "share_of_atoms": 0.667, "formation_energy_eV_per_atom": -0.871, "structure_is_from": "OQMD"}, {"formula": "HfRh", "space_group": "Cmcm", "share_of_atoms": 0.333, "formation_energy_eV_per_atom": -0.946, "structure_is_by_analogy": true}], "energy_above_that_mixture_meV_per_atom": 60}, "notes_on_the_results": {"notes": ["No lower state came from starting with parallel or opposed spins."]}, "run_times": {"relaxation_and_ground_state": ["The learned potential PET-MAD, first guess at the structure, which DFT may not use (6 atoms): 14 s on 4 vCPUs (AMD EPYC).", "r²SCAN single point, 14 runs: from 8 s (6 atoms, 324 k-points, spin-polarised, light settings) to 35 s (12 atoms, 162 k-points, spin-polarised, light settings) on 4 vCPUs, summing to 3.9 min.", "r²SCAN relaxation (6 atoms, 384 k-points, 8 steps): 31 s on 4 vCPUs (Intel Xeon).", "r²SCAN relaxation (6 atoms, 864 k-points, 4 steps): 16 s on 16 vCPUs (Intel Xeon).", "r²SCAN single point with band energies (6 atoms, 432 k-points, bands at 205 k-points): 25 s on 4 vCPUs (Intel Xeon).", "r²SCAN single point with density of states (6 atoms, 216 k-points, 1,728-point k-mesh for the density of states): 9 s on 4 vCPUs (AMD EPYC).", "r²SCAN+SOC single point with density of states (6 atoms, 216 k-points, 1,728-point k-mesh for the density of states): 22 s on 16 vCPUs (Intel Xeon).", "Together these used 31 vCPU-minutes."]}}